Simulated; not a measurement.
{"series": "The ions of MO2(NH2), in the gas", "what_changes": "the central atom, M", "about": "These values are gathered from the members' own records, and the series may have further members that aren't given here. A pair of members is compared in the methods that have both. The methods disagree on it if two put it in opposite orders, each by more than any stated margin, and it's otherwise too close to tell if one is within that margin. Signs are counted likewise. A percentage is null where the mean size is within the margin. Agreement between methods doesn't show that they're right.", "quantities": [{"quantity": "the vertical ionisation energy, in eV", "methods_and_checks": ["Single points in PySCF, in a triple-zeta basis with diffuse functions (quadruple zeta for CCSD(T)), on ωB97X-D3(BJ) structures, with a shared spin–orbit shift and, unless the value is vertical, zero-point energy. A member may never have been made. The check that follows covers only the members that are marked as within it. On 24 measured vertical ionisation energies of transition metals' compounds (d⁰ and d¹⁰ halides and oxides, metallocenes and two carbonyls), ωB97M-V is off by a mean of 0.22 eV (2.3%), which passes the limit of 5% that was set beforehand, as do its trends."], "members": [{"member": "MoO2(NH2)", "ωB97M-V": 8.91, "PBE0-D3(BJ)": 8.87, "r²SCAN-D4": 8.72, "B2GP-PLYP-D3(BJ)": 8.49, "CCSD(T)": 8.69}, {"member": "WO2(NH2)", "ωB97M-V": 9.32, "PBE0-D3(BJ)": 9.29, "r²SCAN-D4": 9.24, "B2GP-PLYP-D3(BJ)": 9.02, "CCSD(T)": 9.12}, {"member": "ReO2(NH2)", "ωB97M-V": 9.19, "PBE0-D3(BJ)": 9.0, "r²SCAN-D4": 8.84, "B2GP-PLYP-D3(BJ)": 9.01, "CCSD(T)": 8.99}], "agreement": {"margin": 0.05, "all methods": {"on_each_member's_sign": {"agree": 3, "disagree": 0}, "on_each_pair's_order": {"agree": 2, "disagree": 0, "too_close_to_tell": 1}}, "PBE0-D3(BJ) against ωB97M-V": {"on_each_member's_sign": {"agree": 3, "disagree": 0}, "on_each_pair's_order": {"agree": 3, "disagree": 0}, "mean_difference": -0.0867, "mean_absolute_difference_as_percent_of_the_mean_size": 0.9, "mean_absolute_difference_in_changes_between_members_as_percent_of_their_mean_size": 39.0}, "r²SCAN-D4 against ωB97M-V": {"on_each_member's_sign": {"agree": 3, "disagree": 0}, "on_each_pair's_order": {"agree": 3, "disagree": 0}, "mean_difference": -0.207, "mean_absolute_difference_as_percent_of_the_mean_size": 2.3, "mean_absolute_difference_in_changes_between_members_as_percent_of_their_mean_size": 65.9}, "B2GP-PLYP-D3(BJ) against ωB97M-V": {"on_each_member's_sign": {"agree": 3, "disagree": 0}, "on_each_pair's_order": {"agree": 2, "disagree": 0, "too_close_to_tell": 1}, "mean_difference": -0.3, "mean_absolute_difference_as_percent_of_the_mean_size": 3.3, "mean_absolute_difference_in_changes_between_members_as_percent_of_their_mean_size": 58.5}, "CCSD(T) against ωB97M-V": {"on_each_member's_sign": {"agree": 3, "disagree": 0}, "on_each_pair's_order": {"agree": 3, "disagree": 0}, "mean_difference": -0.207, "mean_absolute_difference_as_percent_of_the_mean_size": 2.3, "mean_absolute_difference_in_changes_between_members_as_percent_of_their_mean_size": 4.9}}}, {"quantity": "the adiabatic ionisation energy, in eV", "methods_and_checks": ["Single points in PySCF, in a triple-zeta basis with diffuse functions (quadruple zeta for CCSD(T)), on ωB97X-D3(BJ) structures, with a shared spin–orbit shift and, unless the value is vertical, zero-point energy. A member may never have been made. Each ion has the lowest form that any start reached. Other isomers weren't searched for, and may lie lower. The check that follows covers only the members that are marked as within it. On 23 measured adiabatic ionisation energies of transition metals' compounds (small oxides, carbonyls, Cp compounds and three monofluorides), ωB97M-V is off by a mean of 0.22 eV (2.9%), which passes the limit of 5% that was set beforehand, as do its trends."], "members": [{"member": "MoO2(NH2)", "ωB97M-V": 8.61, "PBE0-D3(BJ)": 8.53, "r²SCAN-D4": 8.43, "B2GP-PLYP-D3(BJ)": 8.26, "CCSD(T)": 8.46}, {"member": "WO2(NH2)", "ωB97M-V": 8.76, "PBE0-D3(BJ)": 8.64, "r²SCAN-D4": 8.58, "B2GP-PLYP-D3(BJ)": 8.44, "CCSD(T)": 8.58}, {"member": "ReO2(NH2)", "ωB97M-V": 9.08, "PBE0-D3(BJ)": 8.88, "r²SCAN-D4": 8.74, "B2GP-PLYP-D3(BJ)": 8.85, "CCSD(T)": 8.95}], "agreement": {"margin": 0.05, "all methods": {"on_each_member's_sign": {"agree": 3, "disagree": 0}, "on_each_pair's_order": {"agree": 3, "disagree": 0}}, "PBE0-D3(BJ) against ωB97M-V": {"on_each_member's_sign": {"agree": 3, "disagree": 0}, "on_each_pair's_order": {"agree": 3, "disagree": 0}, "mean_difference": -0.133, "mean_absolute_difference_as_percent_of_the_mean_size": 1.5, "mean_absolute_difference_in_changes_between_members_as_percent_of_their_mean_size": 25.5}, "r²SCAN-D4 against ωB97M-V": {"on_each_member's_sign": {"agree": 3, "disagree": 0}, "on_each_pair's_order": {"agree": 3, "disagree": 0}, "mean_difference": -0.233, "mean_absolute_difference_as_percent_of_the_mean_size": 2.6, "mean_absolute_difference_in_changes_between_members_as_percent_of_their_mean_size": 34.0}, "B2GP-PLYP-D3(BJ) against ωB97M-V": {"on_each_member's_sign": {"agree": 3, "disagree": 0}, "on_each_pair's_order": {"agree": 3, "disagree": 0}, "mean_difference": -0.3, "mean_absolute_difference_as_percent_of_the_mean_size": 3.4, "mean_absolute_difference_in_changes_between_members_as_percent_of_their_mean_size": 25.5}, "CCSD(T) against ωB97M-V": {"on_each_member's_sign": {"agree": 3, "disagree": 0}, "on_each_pair's_order": {"agree": 3, "disagree": 0}, "mean_difference": -0.153, "mean_absolute_difference_as_percent_of_the_mean_size": 1.7, "mean_absolute_difference_in_changes_between_members_as_percent_of_their_mean_size": 10.6}}}, {"quantity": "the adiabatic electron affinity, in eV", "methods_and_checks": ["Single points in PySCF, in a triple-zeta basis with diffuse functions (quadruple zeta for CCSD(T)), on ωB97X-D3(BJ) structures, with a shared spin–orbit shift and, unless the value is vertical, zero-point energy. A member may never have been made. Each ion has the lowest form that any start reached. Other isomers weren't searched for, and may lie lower. The check that follows covers only the members that are marked as within it. On 36 measured adiabatic electron affinities of transition metals' compounds (mostly oxides and carbonyls, with only two halides), ωB97M-V is off by a mean of 0.20 eV (9.8%), which passes the limit of 12% that was set beforehand, as do its trends."], "members": [{"member": "MoO2(NH2)", "ωB97M-V": 1.71, "PBE0-D3(BJ)": 1.48, "r²SCAN-D4": 1.39, "B2GP-PLYP-D3(BJ)": 1.53, "CCSD(T)": 1.69}, {"member": "WO2(NH2)", "ωB97M-V": 1.89, "PBE0-D3(BJ)": 1.72, "r²SCAN-D4": 1.63, "B2GP-PLYP-D3(BJ)": 1.8, "CCSD(T)": 1.91}, {"member": "ReO2(NH2)", "ωB97M-V": 1.62, "PBE0-D3(BJ)": 1.54, "r²SCAN-D4": 1.45, "B2GP-PLYP-D3(BJ)": 1.41, "CCSD(T)": 1.52}], "agreement": {"margin": 0.05, "all methods": {"on_each_member's_sign": {"agree": 3, "disagree": 0}, "on_each_pair's_order": {"agree": 2, "disagree": 1}}, "PBE0-D3(BJ) against ωB97M-V": {"on_each_member's_sign": {"agree": 3, "disagree": 0}, "on_each_pair's_order": {"agree": 2, "disagree": 1}, "mean_difference": -0.16, "mean_absolute_difference_as_percent_of_the_mean_size": 9.2, "mean_absolute_difference_in_changes_between_members_as_percent_of_their_mean_size": 55.6}, "r²SCAN-D4 against ωB97M-V": {"on_each_member's_sign": {"agree": 3, "disagree": 0}, "on_each_pair's_order": {"agree": 2, "disagree": 1}, "mean_difference": -0.25, "mean_absolute_difference_as_percent_of_the_mean_size": 14.4, "mean_absolute_difference_in_changes_between_members_as_percent_of_their_mean_size": 55.6}, "B2GP-PLYP-D3(BJ) against ωB97M-V": {"on_each_member's_sign": {"agree": 3, "disagree": 0}, "on_each_pair's_order": {"agree": 3, "disagree": 0}, "mean_difference": -0.16, "mean_absolute_difference_as_percent_of_the_mean_size": 9.2, "mean_absolute_difference_in_changes_between_members_as_percent_of_their_mean_size": 44.4}, "CCSD(T) against ωB97M-V": {"on_each_member's_sign": {"agree": 3, "disagree": 0}, "on_each_pair's_order": {"agree": 3, "disagree": 0}, "mean_difference": -0.0333, "mean_absolute_difference_as_percent_of_the_mean_size": 2.7, "mean_absolute_difference_in_changes_between_members_as_percent_of_their_mean_size": 44.4}}}, {"quantity": "the peak of the total cross section for ionisation by electrons, in Å²", "methods_and_checks": ["The binary-encounter-Bethe (BEB) model, on PySCF's Hartree–Fock orbitals with its threshold moved to DFT's ionisation energy, or on G₀W₀'s levels from ωB97X-D3(BJ). Both have core potentials beyond Ne. On 1 measured peak cross section of a transition metal's compound, BEB on Hartree–Fock's levels is off by 0.30 Å² (2.0%), but that is too few to judge."], "members": [{"member": "MoO2(NH2)", "BEB on Hartree–Fock's levels": 8.93, "BEB on G₀W₀'s levels": 10.6}, {"member": "WO2(NH2)", "BEB on Hartree–Fock's levels": 8.96, "BEB on G₀W₀'s levels": 10.6}, {"member": "ReO2(NH2)", "BEB on Hartree–Fock's levels": 9.25, "BEB on G₀W₀'s levels": 10.8}], "agreement": {"BEB on G₀W₀'s levels against BEB on Hartree–Fock's levels": {"on_each_member's_sign": {"agree": 3, "disagree": 0}, "on_each_pair's_order": {"agree": 2, "disagree": 0, "too_close_to_tell": 1}, "mean_difference": 1.62, "mean_absolute_difference_as_percent_of_the_mean_size": 17.9, "mean_absolute_difference_in_changes_between_members_as_percent_of_their_mean_size": 37.5}}}, {"quantity": "the mean static electronic polarisability, in Å³", "methods_and_checks": ["ωB97M-V without its VV10 term, in PySCF, with all electrons in x2c-TZVPPall and diffuse functions. The polarisability is the electronic part alone, from the dipole in small static fields. The check that follows covers only the members that are marked as within it. On 16 measured polarisabilities (of hydrides, halides, three metallocenes and OsO4), ωB97M-V is off by a mean of 0.31 Å³ (3.6%), which passes the limit of 6% that was set beforehand, as do its trends."], "members": [{"member": "MoO2(NH2)", "ωB97M-V": 8.15}, {"member": "WO2(NH2)", "ωB97M-V": 8.07}, {"member": "ReO2(NH2)", "ωB97M-V": 8.03}]}]}